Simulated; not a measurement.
{"formula": "KCaPSe4", "space_group": "P2_1/m", "property": "electric field gradients and quadrupole couplings", "method": {"name": "r²SCAN+rVV10", "program": "dft", "known_error": "In our tests on 74 crystals, 83 quadrupole couplings of various elements lay typically 10% from the measured ones, and within 25% four times in five, though small ones can be far off."}, "notes": ["The gradients are for atoms at rest. Vzz is the tensor's principal value of largest size. A coupling is the size of eQVzz/h, for the isotope's tabulated quadrupole moment Q (Stone, IAEA, INDC(NDS)-0833, 2021). A site's number counts its element's sites in the structure's order.", "The remaining notes are on the crystal's structure and ground state.", "The gap in r²SCAN+rVV10 is typically 20 to 30% too narrow, by our tests."], "structure": {"cell": {"a": 6.74, "b": 6.91, "c": 8.762, "beta": 107.46}, "sites": [["K", "2e", 0.2602, 0.25, 0.0642], ["Ca", "2e", 0.2359, 0.25, 0.5528], ["P", "2e", 0.7912, 0.25, 0.6844], ["Se", "2e", 0.5979, 0.25, 0.8463], ["Se", "2e", 0.6028, 0.25, 0.4313], ["Se", "4f", 0.0025, 0.5017, 0.7288]], "relaxed_in": "r²SCAN+rVV10", "starting_structure": "a calculated one from the Alexandria database"}, "values": {"sites": {"K": {"Vzz_1e21_V_per_m2": 1.06, "asymmetry": 0.5, "Vzz_axis": "at 47° to its shortest bond (to Se)", "isotope": "39K", "quadrupole_coupling_size_MHz": 1.54, "highest_NQR_line_MHz": 0.801}, "Ca": {"Vzz_1e21_V_per_m2": 1.57, "asymmetry": 0.79, "isotope": "43Ca", "quadrupole_coupling_size_MHz": 1.55, "highest_NQR_line_MHz": 0.31}, "P": {"Vzz_1e21_V_per_m2": -0.5, "asymmetry": 0.51}, "Se1": {"Vzz_1e21_V_per_m2": 45.9, "asymmetry": 0.05}, "Se2": {"Vzz_1e21_V_per_m2": 45.0, "asymmetry": 0.05}, "Se3": {"Vzz_1e21_V_per_m2": 45.8, "asymmetry": 0.01}}}, "ground_state": {"method": "r²SCAN+rVV10", "program": "dft", "energy_above_hull_meV_per_atom": 3, "magnetic_order": "none"}, "run_times": {"this_property": ["r²SCAN+rVV10 single point with electric field gradients (14 atoms, 96 k-points): 19 s on 16 vCPUs (Intel Xeon)."]}}